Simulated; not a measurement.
{"formula": "Li2VO2F2", "space_group": "Cm", "property": "orbital make-up of the electronic states", "method": {"name": "r²SCAN+U (U = 1 eV on V), with Löwdin's projections of the states", "program": "our DFT code", "known_error": "In our tests on eleven compounds of Cr to Ni, VASP's U, which acts on other orbitals than our DFT code's, gave the d states 1 to 9 points more of the valence edge, in one made the lowest empty state another band's, and moved the d states' centre up by up to 0.4 eV and the anion's p down by up to 0.6 in the five where those were compared, while another choice of orbitals often changes a share by 10 to 60% of itself."}, "notes": ["Our DFT code projects the states on free atoms' orbitals, made orthogonal by Löwdin's method, and our own script averages over energy, so counts and shares are approximate.", "A shell's centre is the mean energy of the middle 80% of its filled states, over all its element's atoms, and its marks are the means around their 10% and 90% points. Its count includes its share of the bonds, so a formally empty shell has one too.", "What a shell has below the lowest energy that is counted, as in the 2s bands of N, O and F, is left out, so its count can be short.", "Energies are from the valence-band top, and states are counted down to −12 eV. A shell may have gaps between its marks, so its centre is a mean and needn't be a level. Weight in a distant band can pull a mark far out, and the centre too.", "The U lowers the filled states of the shell that it acts on and raises the empty ones, so these figures depend on its size.", "The shares of the highest filled and the lowest empty state are means over any states that are degenerate with them. Those within 0.3 eV can differ, since a flatter band nearby can outweigh that state.", "The rest of the states lies in shells that aren't named, such as most elements' outer s, or in no orbital, as between the atoms. Most metals' empty p shells aren't projected on, so their neighbours' counts and shares take in part of that weight.", "The remaining notes are on the crystal's structure and ground state.", "In our tests on oxides, the gap in r²SCAN with a U missed measured ones by 0.5 eV on average, and was about as often too wide as too narrow.", "r²SCAN+U can choose the wrong magnetic order, or give one to a crystal that really has none.", "With a U, an order of the d orbitals can distort a crystal far more than it really does."], "caution": "The crystal's structure or ground state is in some doubt; see the notes after the results.", "structure": {"cell": {"a": 9.983, "b": 5.735, "c": 5.831, "beta": 124.45}, "sites": [["Li", "2a", 0, 0, 0], ["Li", "2a", 0.3594, 0, 0.5981], ["Li", "4b", 0.1178, 0.2387, 0.5962], ["V", "2a", 0.3685, 0, 0.1143], ["V", "2a", 0.7399, 0, 0.2216], ["O", "2a", 0.6157, 0, 0.3401], ["O", "2a", 0.6261, 0, 0.8791], ["O", "4b", 0.364, 0.2477, 0.3365], ["F", "2a", 0.1267, 0, 0.8531], ["F", "2a", 0.1286, 0, 0.3827], ["F", "4b", 0.3636, 0.2296, 0.859]], "relaxed_in": "r²SCAN+U (U = 1 eV on V)", "starting_structure": "a calculated one from the Materials Project"}, "values": {"filled_shells": {"V 3d": {"electrons_per_atom": 3.0, "centre_eV": -3.77, "lower_mark_eV": -6.0, "upper_mark_eV": -0.2}, "O 2p": {"electrons_per_atom": 4.9, "centre_eV": -3.94, "lower_mark_eV": -5.7, "upper_mark_eV": -2.6}, "F 2p": {"electrons_per_atom": 5.8, "centre_eV": -4.86, "lower_mark_eV": -6.2, "upper_mark_eV": -3.4}}, "shares_within_0.3_eV_of_the_valence_band_top_percent": {"V 3d": 77, "O 2p": 16, "F 2p": 5, "the rest": 2}, "shares_within_0.3_eV_of_the_conduction_band_bottom_percent": {"V 3d": 85, "O 2p": 10, "F 2p": 3, "the rest": 2}, "shares_of_the_highest_filled_state_percent": {"V 3d": 75, "O 2p": 19, "F 2p": 6, "the rest": 1}, "shares_of_the_lowest_empty_state_percent": {"V 3d": 84, "O 2p": 12, "F 2p": 2, "the rest": 3}, "other_spins_edge_below_the_valence_band_top_eV": 2.26, "other_spins_edge_above_the_conduction_band_bottom_eV": 0.6, "top_and_bottom_have_opposite_spins": false}, "ground_state": {"method": "r²SCAN+U", "program": "our DFT code", "energy_above_hull_meV_per_atom": 31, "magnetic_order": "ferromagnetic", "kind_of_order_is_decided_in_this_method": false}, "notes_on_the_results": {"notes": ["The remaining notes are on the crystal's structure and ground state.", "The crystal's structure is within 0.1 Å of space group R3m.", "The crystal's relaxation began in space group R3m with 14 atoms in the primitive cell, and didn't keep that symmetry.", "Learned potentials relaxed some other structures of this formula and put them higher, and DFT didn't calculate them, so one may still be lower.", "The magnetic order is undecided, since the lowest states are too close to rank with confidence.", "The gap depends on the order: in r²SCAN+U and on the same k-points, another state, with opposed spins and no net moment, has a gap that is 0.09 eV wider.", "The electrons with a U may settle in several states, and this is the lowest that a search found in this cell."]}, "run_times": {"this_property": ["Our DFT code, r²SCAN+U single point with density of states (14 atoms, 180 k-points, 2,352-point k-mesh for the density of states, spin-polarised): 3.1 min on 16 vCPUs (Intel Xeon)."]}}